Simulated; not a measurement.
{"formula": "Fe7Ga3", "space_group": "C2/m", "property": "Bader charges", "method": {"name": "r²SCAN, with Bader's analysis of the density", "program": "our DFT code", "known_error": "In our tests on over 100 crystals, our DFT code's and VASP's mean charges of an element differed by 0.01 e in the median, and by about 0.3 e at most, in perchlorates, where our DFT code's match a calculation with all the electrons."}, "notes": ["Sites are numbered by element in the order of the structure's list, and are given only where an element's atoms differ by 0.05 e or more.", "A Bader charge is not an oxidation state: in a salt it's usually smaller, and in an alloy it also counts how the atoms share the space.", "Our own script averages the atoms' charges, and gives any maximum of the density on a bond between two like atoms of a non-metal or metalloid to those atoms.", "Electrons between the atoms, as in an electride, count as an atom's unless the density has a maximum there.", "The remaining notes are on the crystal's structure and ground state.", "r²SCAN puts the magnetic metals Cr, Fe and Co too low in energy beside many of their compounds, so one that has been made can seem unstable, most of all where that element is among its competing phases.", "r²SCAN can give a metal moments that are too large, or that the real one lacks, and can choose the wrong order."], "values": {"mean_charges_e": {"Fe": 0.05, "Ga": -0.11}, "charges_of_unlike_sites_e": {"Fe1": 0.08, "Fe2": 0.06, "Fe3": 0.04, "Fe4": 0.02}, "mean_basin_volumes_Å3": {"Fe": 11.9, "Ga": 13.4}}, "structure": {"cell": {"a": 13.772, "b": 3.43, "c": 5.352, "beta": 102}, "sites": [["Fe", "2a", 0, 0, 0], ["Fe", "4i", 0.1973, 0, 0.6004], ["Fe", "4i", 0.3992, 0, 0.191], ["Fe", "4i", 0.4028, 0, 0.6968], ["Ga", "2c", 0, 0, 0.5], ["Ga", "4i", 0.1977, 0, 0.1176]], "relaxed_in": "r²SCAN", "starting_structure": "a calculated one from the Open Quantum Materials Database"}, "ground_state": {"method": "r²SCAN", "program": "our DFT code", "energy_above_hull_meV_per_atom": 18, "magnetic_order": "ferromagnetic"}, "run_times": {"this_property": ["Our DFT code, r²SCAN single point with Bader charges (10 atoms, 768 k-points, spin-polarised): 67 s on 16 vCPUs (AMD EPYC)."]}}